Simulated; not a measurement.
{"formula": "Rb2YIO6", "space_group": "R-3m", "property": "Bader charges", "method": {"name": "r²SCAN, with Bader's analysis of the density", "program": "our DFT code", "known_error": "In our tests on over 100 crystals, our DFT code's and VASP's mean charges of an element differed by 0.01 e in the median, and by about 0.3 e at most, in perchlorates, where our DFT code's match a calculation with all the electrons."}, "notes": ["Sites are numbered by element in the order of the structure's list, and are given only where an element's atoms differ by 0.05 e or more.", "A Bader charge is not an oxidation state: in a salt it's usually smaller, and in an alloy it also counts how the atoms share the space.", "Our own script averages the atoms' charges, and gives any maximum of the density on a bond between two like atoms of a non-metal or metalloid to those atoms.", "The values leave out spin–orbit coupling.", "The remaining notes are on the crystal's structure and ground state.", "The gap in r²SCAN is typically 20 to 30% too narrow, by our tests."], "caution": "The crystal's structure or ground state is in some doubt; see the notes after the results.", "values": {"mean_charges_e": {"Rb": 0.87, "Y": 2.24, "I": 3.64, "O": -1.27}, "charges_of_unlike_sites_e": {"I1": 3.72, "I2": 3.57}, "mean_basin_volumes_Å3": {"Rb": 23.9, "Y": 12.9, "I": 8.4, "O": 15.4}}, "structure": {"cell": {"a": 6.14, "c": 29.706}, "sites": [["Rb", "6c", 0, 0, 0.1326], ["Rb", "6c", 0, 0, 0.2704], ["Y", "6c", 0, 0, 0.4002], ["I", "3a", 0, 0, 0], ["I", "3b", 0, 0, 0.5], ["O", "18h", 0.1402, 0.8598, 0.4609], ["O", "18h", 0.1455, 0.8545, 0.0362]], "relaxed_in": "r²SCAN", "starting_structure": "a calculated one from the Alexandria database"}, "ground_state": {"method": "r²SCAN", "program": "our DFT code", "energy_above_hull_meV_per_atom": 27, "magnetic_order": "none"}, "notes_on_the_results": {"notes": ["The remaining notes are on the crystal's structure and ground state.", "The crystal lies 27 meV per atom above another structure of this formula, one from our own calculations in space group Fm-3m."]}, "run_times": {"this_property": ["Our DFT code, r²SCAN single point with Bader charges (20 atoms, 108 k-points): 27 s on 4 vCPUs (Intel Xeon)."]}}